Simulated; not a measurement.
{"formula": "SrZnAsF", "space_group": "P4/nmm", "property": "Seebeck coefficient against doping and temperature", "of": {"carriers": "electrons"}, "method": {"name": "Boltzmann equation at a constant relaxation time, on r²SCAN's bands with spin–orbit coupling", "program": "The DFT code and BoltzTraP2 26.3.1", "known_error": "In our tests on 18 doped crystals with gaps under 1 eV in r²SCAN, it missed 76 measured coefficients by 24 μV/K in the median, and nine in ten by under 100. Our checks add no k-points between the lines that a note describes, so a value can occasionally be off by several times what they show, above all where many bands cross near an edge, as in a supercell."}, "notes": ["Each mass is that of one parabolic band with as many electrons and the same conductivity or Seebeck coefficient. Those are of the electrons alone, and count the undoped crystal's own among them.", "While one sign of carrier conducts, the coefficient depends on how the relaxation time changes with energy, and not on its length. The second set of values has scattering in proportion to the density of states, which in doped crystals missed measurements by more, nearly always falling short, and sometimes had the wrong sign.", "The highest power factor is sought among the dopings of 10¹⁷ to 10²¹ per cm³ that give the coefficient the carriers' own sign, and leave the Fermi level within 0.5 eV of the gap.", "Doping only moves the Fermi level in the static crystal's bands, which is crude at 10²¹ per cm³. Phonon drag and polarons are left out, and whether the crystal can be so doped or so heated isn't calculated."], "caution": "Some of these results are doubtful; see the notes after them.", "structure": {"origin_choice": 2, "cell": {"a": 4.099, "c": 9.124}, "sites": [["Sr", "2c", 0.25, 0.25, 0.3468], ["Zn", "2a", 0.75, 0.25, 0], ["As", "2c", 0.25, 0.25, 0.8318], ["F", "2b", 0.75, 0.25, 0.5]], "relaxed_in": "r²SCAN", "starting_structure": "a calculated one from the Materials Project"}, "values": {"net_doping_per_cm3": [1e+18, 1e+19, 1e+20, 1e+21], "seebeck_coefficient_microvolt_per_K": {"300 K": [-377, -192, -54, null], "600 K": [-468, -273, -99, null], "900 K": [-496, -319, -135, null]}, "seebeck_coefficient_with_scattering_by_density_of_states_microvolt_per_K": {"300 K": [-322, -141, -41, null], "600 K": [-418, -227, -73, null], "900 K": [-466, -276, -101, null]}, "seebeck_coefficient_by_axis_microvolt_per_K": {"a": {"300 K": [-378, -193, -55, null], "600 K": [-469, -274, -99, null], "900 K": [-497, -320, -136, null]}, "c": {"300 K": [-348, -157, -14, null], "600 K": [-415, -218, -47, null], "900 K": [-453, -259, -79, null]}}, "conductivity_over_relaxation_time_1e18_per_ohm_m_s": {"300 K": [0.11, 1.1, 9.8, null], "600 K": [0.1, 1.0, 9.3, null], "900 K": [0.1, 0.96, 8.8, null]}, "conductivity_over_relaxation_time_by_axis_1e18_per_ohm_m_s": {"a": {"300 K": [0.16, 1.6, 14, null], "600 K": [0.15, 1.5, 14, null], "900 K": [0.15, 1.4, 13, null]}, "c": {"300 K": [0.011, 0.098, 0.37, null], "600 K": [0.0072, 0.067, 0.34, null], "900 K": [0.0053, 0.049, 0.3, null]}}, "undoped_seebeck_coefficient_microvolt_per_K": {"600 K": -331, "900 K": -197}, "undoped_seebeck_coefficient_with_scattering_by_density_of_states_microvolt_per_K": {"600 K": -784, "900 K": -541}, "undoped_seebeck_coefficient_by_axis_microvolt_per_K": {"a": {"600 K": -322, "900 K": -192}, "c": {"600 K": -859, "900 K": -580}}, "undoped_conductivity_over_relaxation_time_1e18_per_ohm_m_s": {"600 K": 0.00052, "900 K": 0.023}, "undoped_conductivity_over_relaxation_time_by_axis_1e18_per_ohm_m_s": {"a": {"600 K": 0.00076, "900 K": 0.034}, "c": {"600 K": 2.6e-05, "900 K": 0.00086}}, "undoped_carriers_of_each_sign_per_cm3": {"600 K": 3400000000000000.0, "900 K": 1.6e+17}, "fermi_level_above_the_conduction_band_bottom_eV": {"300 K": [-0.05, 0.03, 0.17, null], "600 K": [-0.15, -0.03, 0.16, null], "900 K": [-0.28, -0.09, 0.14, null]}, "conductivity_mass_in_electron_masses": {"300 K": [0.25, 0.25, 0.29, null], "600 K": [0.27, 0.27, 0.3, null], "900 K": [0.29, 0.29, 0.32, null]}, "seebeck_mass_in_electron_masses": {"300 K": [0.4, 0.41, 0.39, null], "600 K": [0.41, 0.41, 0.38, null], "900 K": [0.4, 0.4, 0.38, null]}, "highest_power_factor_over_relaxation_time_1e10_W_per_m_K2_s": {"300 K": 4.5, "600 K": 11, "900 K": 17}, "doping_at_that_power_factor_per_cm3": {"300 K": 3e+19, "600 K": 4e+19, "900 K": 7e+19}, "seebeck_coefficient_at_that_power_factor_microvolt_per_K": {"300 K": -127, "600 K": -155, "900 K": -160}, "gap_of_these_bands_eV": 0.98}, "ground_state": {"method": "r²SCAN", "program": "dft", "energy_above_hull_meV_per_atom": 0, "magnetic_order": "none"}, "notes_on_the_results": {"notes": ["The undoped crystal's own electrons and holes change the coefficient by 10 μV/K or more up to 10¹⁸ per cm³ at 900 K, and the second set's often at heavier doping and lower temperature too. Those values hang on the gap, and on giving electrons and holes the same relaxation time. r²SCAN usually makes a gap too narrow. HSE06 gives these bands a gap of 1.42 eV.", "The bands have a gap of 0.98 eV, against a gap of 1.07 eV without spin–orbit coupling.", "Within 0.3 eV of their bottom, the conduction bands have minima at Γ (one valley).", "The sums count the calculated bands' states within 1.2 eV of the band edges, with BoltzTraP2's limit on the Fermi function's argument (fd._FD_XMAX) set to 60. For the second set, our script finds the mean squared velocity at each energy in bins of 0.005 meV, on up to eight randomly shifted k-meshes.", "BoltzTraP2 interpolated the bands from 633 k-points that symmetry leaves distinct, and misses further points near the edges by about 1 meV. The crystal's lattice planes lie up to 9.1 Å apart, so each k-point near a band edge was put on a line of 16 across the zone, at right angles to those planes. As a check, the sums were repeated with lines of half as many, and with a Fourier series that is smoother from one line to the next, each time with other random shifts. That changes the given tables of Seebeck coefficients and conductivities by 1% or less, with a coefficient's size taken as at least 86 μV/K and at most 500.", "The undoped values hang on the gap, and the coefficient above all on the assumption that electrons and holes have the same relaxation time. At 600 K they hold only for a perfect crystal, since a real one's defects can outnumber so few carriers. At 300 K so few carriers cross the gap that they aren't given.", "A null Seebeck coefficient at one doping is where the Fermi level would lie over 0.5 eV beyond the gap, which wasn't calculated.", "The values without an axis are for grains of all orientations side by side. It can conduct under 5% as well along c as it does at best, so the coefficient there is of little use, and a few carriers of the other sign can set it.", "The remaining notes are on the crystal's structure and ground state.", "At its size, the gap in r²SCAN is typically 20 to 40% too narrow, by our tests, and can be under half the real one."]}, "run_times": {"this_property": ["r²SCAN+SOC single point with band energies, 3 runs (8 atoms, 64 k-points): from 10 s (bands at 40 k-points) to 26 s (bands at 172 k-points) on 16 vCPUs (AMD EPYC), summing to 53 s.", "r²SCAN+SOC single point with band energies, 3 runs (8 atoms, 64 k-points): from 13 s (bands at 7 k-points) to 2.4 min (bands at 177 k-points) on 4 vCPUs, summing to 3.9 min.", "BoltzTraP2, band interpolation and Boltzmann transport, 3 runs (8 atoms, 6 bands): from 22 s to 27 s (both of those: 633 irreducible k-points) on 4 vCPUs (AMD EPYC), summing to 72 s.", "BoltzTraP2, band interpolation and search for valleys (8 atoms, 6 bands, 284 irreducible k-points): 11 s on 4 vCPUs (Intel Xeon).", "Together these used 35 vCPU-minutes."]}}